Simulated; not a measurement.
{"material": "amorphous As₂₃Si₁₆Sb₁₂Te₄₄.₁Se₄.₉", "family": "chalcogenide glasses", "design": {"Ge": 0, "As": 23, "Sb": 12, "Si": 16, "Ga": 0, "chalcogens": {"Te": 90, "Se": 10}}, "nominal_atomic_percent": {"As": 23, "Si": 16, "Sb": 12, "Te": 44.1, "Se": 4.9}, "method": "One small cell of this glass, which a learned potential quenched from the melt. r²SCAN-D3 in the DFT code relaxed the atoms without spin, in a cell whose volume the potential had set, and HSE06 was run on the result. A gap lies between a cell's highest filled and lowest empty levels at Γ. The gap without tail states leaves about four orbitals per hundred atoms out of each band. The formation energy is from the elements' crystals, with no correction. The quench is many orders of magnitude faster than any real melt's, and the glass has no hydrogen or pores, so a deposited film may be denser or lighter. This composition may crystallise or unmix when it is really melted. In tests r²SCAN-D3 lowered the potential's resting cells by 20 to 75 meV/atom, so the potential's structures are approximate. No glass with Sb and without Ge was compared with measurements. In such selenides this potential has given Sb four Se at 2.72 Å, where measured Ge–Ga–Sb–Se glasses have three at 2.58 Å, so this network may be its artefact.", "check_against_measurements": "None of these values has been checked against measurements.", "atoms_in_the_cell": {"As": 19, "Sb": 9, "Se": 4, "Si": 13, "Te": 36}, "shows_crystalline_order": false, "formation_energy_ev_per_atom": 0.022, "r2scan_gap_ev": 0.746, "r2scan_gap_without_tail_states_ev": 1.259, "hse06_gap_ev": 1.018, "hse06_gap_without_tail_states_ev": 1.607, "relaxation": {"converged": true, "steps": 26, "energy_change_ev": -3.049, "largest_force_left_ev_per_angstrom": 0.055}, "structure_from_the_learned_potential": {"cubic_cell_side_angstrom": 13.865, "positions_angstrom": {"As": [[12.455, 13.586, 13.343], [3.738, 6.899, 7.959], [10.272, 8.92, 6.92], [0.375, 3.735, 12.549], [8.001, 8.023, 7.603], [2.57, 6.916, 0.094], [10.761, 0.11, 6.672], [8.049, 11.919, 8.532], [3.867, 0.721, 3.569], [4.082, 3.813, 5.946], [5.784, 4.683, 4.377], [7.011, 5.683, 13.284], [3.865, 7.383, 5.502], [2.578, 3.994, 3.93], [11.939, 12.438, 9.739], [9.827, 13.587, 8.978], [4.419, 4.476, 2.291], [4.15, 6.918, 2.029], [12.564, 9.611, 12.211]], "Sb": [[3.074, 9.927, 6.099], [7.369, 12.979, 1.303], [7.863, 7.506, 3.783], [5.021, 1.852, 9.539], [7.113, 0.881, 5.861], [12.356, 1.737, 4.387], [10.762, 2.855, 0.628], [11.86, 5.528, 3.465], [1.418, 11.479, 2.206]], "Se": [[0.693, 7.127, 10.287], [9.779, 12.357, 5.08], [10.171, 7.758, 13.188], [1.183, 0.302, 10.596]], "Si": [[3.455, 5.173, 12.521], [8.522, 7.012, 11.895], [10.625, 4.056, 11.052], [4.587, 1.488, 5.749], [1.634, 5.172, 11.053], [0.256, 2.398, 10.562], [1.361, 7.192, 8.077], [0.713, 12.967, 12.514], [5.801, 7.549, 0.399], [1.922, 6.211, 4.684], [11.363, 11.481, 13.08], [8.944, 10.88, 6.572], [8.958, 10.542, 10.262]], "Te": [[11.895, 2.609, 9.368], [9.467, 5.034, 1.943], [12.885, 12.585, 7.318], [11.362, 9.757, 9.75], [13.466, 3.361, 2.284], [0.635, 7.531, 3.035], [5.649, 12.624, 3.624], [7.46, 2.425, 8.217], [1.994, 3.611, 9.104], [0.752, 1.831, 6.049], [8.04, 5.776, 6.292], [6.876, 9.649, 5.628], [1.002, 10.66, 11.562], [9.594, 0.717, 2.296], [4.161, 9.388, 8.635], [5.953, 1.157, 13.766], [7.14, 8.944, 10.949], [0.538, 9.412, 7.19], [12.74, 12.838, 2.086], [7.388, 9.21, 1.371], [9.309, 5.807, 9.773], [2.516, 13.288, 0.382], [5.55, 5.223, 11.154], [4.099, 8.639, 12.712], [11.972, 5.457, 12.686], [9.074, 12.15, 12.223], [2.958, 2.808, 13.293], [8.979, 2.571, 12.233], [10.917, 3.848, 5.562], [10.976, 10.692, 1.574], [3.862, 0.06, 7.676], [0.238, 5.553, 6.507], [1.785, 13.228, 4.513], [5.899, 13.683, 11.335], [10.503, 8.427, 4.278], [7.47, 2.72, 3.754]]}}, "structure_relaxed_by_dft": {"cubic_cell_side_angstrom": 13.865, "positions_angstrom": {"As": [[12.425, 13.482, 13.749], [3.617, 6.577, 8.173], [10.437, 8.639, 6.831], [0.261, 3.558, 12.704], [8.006, 8.16, 7.58], [2.659, 7.597, 0.227], [10.956, 0.002, 6.501], [8.375, 11.835, 8.34], [3.892, 0.775, 3.326], [4.188, 3.591, 6.011], [5.595, 4.581, 4.22], [6.898, 5.998, 13.327], [3.449, 6.957, 5.733], [2.106, 3.565, 4.601], [12.176, 12.172, 9.532], [10.11, 13.508, 8.833], [3.695, 5.141, 2.693], [4.202, 7.488, 2.152], [12.508, 9.546, 12.273]], "Sb": [[2.976, 9.579, 6.139], [7.178, 12.776, 0.707], [7.766, 7.289, 3.957], [5.533, 1.642, 9.121], [7.063, 0.66, 5.225], [12.572, 1.725, 4.402], [10.124, 2.964, 0.632], [11.986, 5.316, 2.85], [2.124, 11.603, 1.79]], "Se": [[0.615, 7.013, 10.69], [9.995, 12.249, 4.968], [10.277, 7.835, 13.3], [0.562, 0.288, 10.515]], "Si": [[3.457, 5.703, 12.773], [8.538, 7.255, 12.076], [10.625, 4.264, 11.072], [4.607, 1.286, 5.552], [1.642, 5.065, 11.455], [0.154, 2.556, 10.584], [1.298, 7.12, 8.489], [0.583, 13.069, 12.551], [5.979, 7.988, 0.589], [1.408, 5.827, 5.239], [11.352, 11.436, 13.213], [9.287, 10.675, 6.432], [9.084, 10.624, 10.267]], "Te": [[11.929, 3.081, 9.243], [8.743, 5.192, 1.745], [13.139, 12.559, 7.161], [11.383, 9.547, 9.813], [13.694, 3.059, 2.226], [0.405, 7.1, 3.352], [5.295, 12.364, 2.882], [7.943, 1.984, 7.559], [2.334, 3.464, 9.646], [0.792, 2.033, 6.316], [7.612, 5.874, 6.504], [7.06, 9.712, 5.547], [0.996, 10.714, 11.807], [9.239, 0.473, 1.883], [4.53, 9.011, 8.443], [5.983, 1.041, 13.124], [7.221, 9.218, 11.108], [0.608, 9.402, 7.591], [13.013, 12.317, 2.185], [7.565, 9.578, 1.74], [9.288, 6.076, 9.922], [2.529, 13.782, 0.069], [5.301, 5.926, 11.1], [4.307, 9.391, 13.128], [12.101, 5.272, 12.903], [9.498, 12.517, 11.899], [3.901, 3.77, 0.494], [8.843, 2.738, 12.01], [10.976, 3.939, 5.106], [10.891, 10.446, 1.612], [3.931, 13.788, 7.574], [13.686, 5.59, 7.175], [1.784, 13.232, 4.09], [5.873, 13.319, 10.847], [10.498, 7.951, 4.303], [6.848, 2.523, 3.127]]}}, "run_times": ["a learned potential's quench at 0.5 K/ps in LAMMPS, 4 melts to a run, 4 runs (399 to 401 atoms): 4,347 to 6,270 s each on 4 vCPUs (AMD EPYC, Intel Xeon).", "a learned potential's quench of 6 small cells in LAMMPS (80 atoms): 188 s on 4 vCPUs (AMD EPYC).", "r²SCAN-D3 relaxation, 6 runs (79 to 81 atoms): 113 to 401 s each on 16 vCPUs (AMD EPYC, Intel Xeon).", "r²SCAN-D3 single point, 6 runs (79 to 81 atoms): 9 to 27 s each on 16 vCPUs (AMD EPYC, Intel Xeon).", "HSE06 single point, 6 runs (79 to 81 atoms): 27 to 50 s each on 16 vCPUs (AMD EPYC, Intel Xeon)."]}